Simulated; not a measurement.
{"formula": "La5Sb2", "space_group": "C2/c", "property": "altermagnetism and spin splitting", "method": {"name": "r²SCAN+rVV10", "program": "dft", "known_error": "Its classing of a given order agreed with a second analysis for all 137 antiferromagnets in our tests, so it is as sure as the calculated order and structure."}, "notes": ["In the calculated order, spins are parallel out to 4.80 Å, and opposed in all of the La2–La2 pairs at 5.68 Å and in none at 5.81 Å. An element's sites are numbered as they come in the structure. The real crystal's pattern can be another.", "The values leave out spin–orbit coupling.", "The remaining notes are on the crystal's structure and ground state.", "r²SCAN+rVV10 can give a metal moments that are too large, or that the real one lacks, and can choose the wrong order."], "caution": "The crystal's structure or ground state is in some doubt; see the notes after the results.", "structure": {"cell": {"a": 17.149, "b": 6.521, "c": 8.681, "beta": 96.09}, "sites": [["La", "4e", 0, 0.158, 0.25], ["La", "8f", 0.0898, 0.3605, 0.9324], ["La", "8f", 0.2323, 0.0721, 0.3275], ["Sb", "8f", 0.1039, 0.1666, 0.5828]], "relaxed_in": "r²SCAN+rVV10", "starting_structure": "a calculated one from the Alexandria database"}, "values": {"is_altermagnet": false, "largest_spin_moment_within_a_sphere_μB": 0.24, "best_other_order_less_best_altermagnet_meV_per_magnetic_atom": -11}, "ground_state": {"method": "r²SCAN+rVV10", "program": "dft", "energy_above_hull_meV_per_atom": 88, "magnetic_order": "antiferromagnetic", "kind_of_order_is_decided_in_this_method": false}, "notes_on_the_results": {"notes": ["It isn't an altermagnet, since a translation takes one spin's atoms to the other's, which makes the two spins' bands the same at every k-point. Of the orders that were searched, the best altermagnet lies 11 meV per magnetic atom higher. That compares the best order of each sort on the structure and k-points of the search's rougher runs, and so leaves out what each gains by relaxing.", "The remaining notes are on the crystal's structure and ground state.", "The magnetic order is undecided, since the lowest states are too close to rank with confidence."]}}